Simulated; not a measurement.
{"material": "amorphous Ga₀.₆Zr₀.₄O₁.₇ on 4H-SiC", "family": "amorphous insulators on GaN and silicon carbide", "design": {"channel": "4H-SiC", "host": "Ga", "guest": "Zr", "share": 0.4, "nitrogen": 0}, "what": "one periodic stack of amorphous Ga₀.₆Zr₀.₄O₁.₇ and 4H-SiC(0001), with two interfaces", "formula": "Ga24Zr16C120H24O80Si120", "method": "Quenched from the melt with the learned potential PET-MAD, and partly relaxed in r²SCAN with the channel's inner planes held. The barriers use this stack's line-up, HSE06 edges for the channel, and dielectric-dependent PBE0 edges for the vibrating glass. The channel is two mirrored halves, whose backs are capped with hydrogen and face each other across a gap.", "check_against_measurements": {"summary": "Barriers for holes were compared with 18 photoemission values from three groups, mostly of simple oxides on GaN. A change of insulator within one group's values was 0.63 eV off, against 1.03 eV for predicting no change, but among the metal oxides alone it was hardly better than predicting no change. Barriers for electrons failed the same check (1.6 eV off, no better than no change), and oxynitrides, the interface's own dipole and the other properties are unchecked.", "properties": {"barrier for holes": {"bar": "missed, with an error in a change of 0.63 eV, where 0.5 was allowed and predicting no change gives 1.03", "least_change_taken_as_resolved": "0.65 eV"}}, "failed": {"barrier for electrons": "an error in a change of 1.63 eV, against a bar of 0.50 and 1.60 for predicting no change"}}, "known_limit": "Against 12 measured cases on GaN and SiC, ten of this method's conduction edges were within about 0.8 eV, as often high as low. MgO's was about 3 eV too low, and that of an oxide of Al and Ti 1.5 eV too high. So a change in the barrier for electrons between insulators was no better than predicting none.", "caveats": ["By our own rule, a cell is partly crystallised if its cations' strongest Bragg peak is over half a perfect crystal's. Glassy ones have 0.15 to 0.4 of it, and some lie between.", "The hybrid's gaps of these glasses can miss those of real films by about 2 eV either way. Silica's is 9.9 eV against a measured 8.9 (Afanas'ev and Stesmans, 2000), and MgO's barriers on GaN are 2.3 eV for holes and 0.1 for electrons, against a measured 1.2 and 2.8 (Supardan and colleagues, 2019)."], "quench_ps": 14.1, "partly_crystallised": false, "strongest_bragg_peak_of_the_cations": 0.243, "barriers_ev": {"electrons": -0.055, "holes": 2.207}, "r2scan_gap_at_one_k_point_ev": 2.051, "largest_force_left_ev_angstrom": 0.049, "structure_from_learned_potential": {"lattice_angstrom": [[9.228, 5.328, 0.0], [-9.228, 5.328, 0.0], [0.0, 0.0, 45.61]], "sites_fractional": [["Si", 0.0011, 0.4983, 0.5989], ["Si", 0.1624, 0.8278, 0.602], ["Si", 0.0025, 0.0021, 0.6022], ["Si", 0.1651, 0.3341, 0.6014], ["Si", 0.3348, 0.6684, 0.599], ["Si", 0.3331, 0.1695, 0.6018], ["Si", 0.4973, 0.5003, 0.6001], ["Si", 0.6686, 0.8345, 0.6003], ["Si", 0.5026, 0.0013, 0.602], ["Si", 0.6643, 0.3356, 0.6016], ["Si", 0.834, 0.6691, 0.6021], ["Si", 0.8356, 0.1715, 0.6007], ["C", 0.167, 0.6667, 0.5861], ["C", 0.3325, 0.9996, 0.5895], ["C", 0.167, 0.168, 0.5876], ["C", 0.3313, 0.4989, 0.5865], ["C", 0.5031, 0.8362, 0.5867], ["C", 0.4982, 0.3339, 0.5868], ["C", 0.667, 0.6671, 0.5877], ["C", 0.8353, 0.0027, 0.5878], ["C", 0.6676, 0.1694, 0.5876], ["C", 0.8334, 0.5022, 0.5877], ["C", 0.9993, 0.8346, 0.5877], ["C", 0.0005, 0.3323, 0.5863], ["Si", 0.1666, 0.667, 0.5453], ["Si", 0.3331, 0.9999, 0.5467], ["Si", 0.1668, 0.1669, 0.546], ["Si", 0.3326, 0.4991, 0.5454], ["Si", 0.5009, 0.8343, 0.5456], ["Si", 0.4994, 0.3331, 0.5457], ["Si", 0.6669, 0.6668, 0.5458], ["Si", 0.8338, 0.0006, 0.5459], ["Si", 0.6668, 0.1671, 0.546], ["Si", 0.833, 0.5006, 0.546], ["Si", 0.9998, 0.8336, 0.5462], ["Si", 0.0, 0.3327, 0.5452], ["C", 0.1667, 0.5, 0.5319], ["C", 0.3333, 0.8333, 0.5319], ["C", 0.1667, 1.0, 0.5319], ["C", 0.3333, 0.3333, 0.5319], ["C", 0.5, 0.6667, 0.5319], ["C", 0.5, 0.1667, 0.5319], ["C", 0.6667, 0.5, 0.5319], ["C", 0.8333, 0.8333, 0.5319], ["C", 0.6667, 1.0, 0.5319], ["C", 0.8333, 0.3333, 0.5319], ["C", 0.0, 0.6667, 0.5319], ["C", 0.0, 0.1667, 0.5319], ["Si", 0.1667, 0.5, 0.4904], ["Si", 0.3333, 0.8333, 0.4904], ["Si", 0.1667, 1.0, 0.4904], ["Si", 0.3333, 0.3333, 0.4904], ["Si", 0.5, 0.6667, 0.4904], ["Si", 0.5, 0.1667, 0.4904], ["Si", 0.6667, 0.5, 0.4904], ["Si", 0.8333, 0.8333, 0.4904], ["Si", 0.6667, 1.0, 0.4904], ["Si", 0.8333, 0.3333, 0.4904], ["Si", 0.0, 0.6667, 0.4904], ["Si", 0.0, 0.1667, 0.4904], ["C", 0.1667, 0.6667, 0.4766], ["C", 0.3333, 0.0, 0.4766], ["C", 0.1667, 0.1667, 0.4766], ["C", 0.3333, 0.5, 0.4766], ["C", 0.5, 0.8333, 0.4766], ["C", 0.5, 0.3333, 0.4766], ["C", 0.6667, 0.6667, 0.4766], ["C", 0.8333, 0.0, 0.4766], ["C", 0.6667, 0.1667, 0.4766], ["C", 0.8333, 0.5, 0.4766], ["C", 0.0, 0.8333, 0.4766], ["C", 0.0, 0.3333, 0.4766], ["Si", 0.1667, 0.6667, 0.4352], ["Si", 0.3333, 0.0, 0.4352], ["Si", 0.1667, 0.1667, 0.4352], ["Si", 0.3333, 0.5, 0.4352], ["Si", 0.5, 0.8333, 0.4352], ["Si", 0.5, 0.3333, 0.4352], ["Si", 0.6667, 0.6667, 0.4352], ["Si", 0.8333, 0.0, 0.4352], ["Si", 0.6667, 0.1667, 0.4352], ["Si", 0.8333, 0.5, 0.4352], ["Si", 0.0, 0.8333, 0.4352], ["Si", 0.0, 0.3333, 0.4352], ["C", 1.0, 0.5, 0.4215], ["C", 0.1667, 0.8333, 0.4215], ["C", 0.0, 0.0, 0.4215], ["C", 0.1667, 0.3333, 0.4215], ["C", 0.3333, 0.6667, 0.4215], ["C", 0.3333, 0.1667, 0.4215], ["C", 0.5, 0.5, 0.4215], ["C", 0.6667, 0.8333, 0.4215], ["C", 0.5, 1.0, 0.4215], ["C", 0.6667, 0.3333, 0.4215], ["C", 0.8333, 0.6667, 0.4215], ["C", 0.8333, 0.1667, 0.4215], ["Si", 1.0, 0.5, 0.38], ["Si", 0.1667, 0.8333, 0.38], ["Si", 0.0, 0.0, 0.38], ["Si", 0.1667, 0.3333, 0.38], ["Si", 0.3333, 0.6667, 0.38], ["Si", 0.3333, 0.1667, 0.38], ["Si", 0.5, 0.5, 0.38], ["Si", 0.6667, 0.8333, 0.38], ["Si", 0.5, 1.0, 0.38], ["Si", 0.6667, 0.3333, 0.38], ["Si", 0.8333, 0.6667, 0.38], ["Si", 0.8333, 0.1667, 0.38], ["C", 0.1667, 0.6667, 0.3662], ["C", 0.3333, 0.0, 0.3662], ["C", 0.1667, 0.1667, 0.3662], ["C", 0.3333, 0.5, 0.3662], ["C", 0.5, 0.8333, 0.3662], ["C", 0.5, 0.3333, 0.3662], ["C", 0.6667, 0.6667, 0.3662], ["C", 0.8333, 0.0, 0.3662], ["C", 0.6667, 0.1667, 0.3662], ["C", 0.8333, 0.5, 0.3662], ["C", 0.0, 0.8333, 0.3662], ["C", 0.0, 0.3333, 0.3662], ["H", 0.1667, 0.6667, 0.3427], ["H", 0.3333, 0.0, 0.3427], ["H", 0.1667, 0.1667, 0.3427], ["H", 0.3333, 0.5, 0.3427], ["H", 0.5, 0.8333, 0.3427], ["H", 0.5, 0.3333, 0.3427], ["H", 0.6667, 0.6667, 0.3427], ["H", 0.8333, 0.0, 0.3427], ["H", 0.6667, 0.1667, 0.3427], ["H", 0.8333, 0.5, 0.3427], ["H", 0.0, 0.8333, 0.3427], ["H", 0.0, 0.3333, 0.3427], ["Si", 0.9921, 0.4944, 0.9986], ["Si", 0.1637, 0.8284, 0.9981], ["Si", 0.9982, 0.0033, 0.9996], ["Si", 0.1656, 0.3334, 0.0013], ["Si", 0.3287, 0.6624, 0.0002], ["Si", 0.3291, 0.1649, 0.9992], ["Si", 0.4989, 0.5014, 0.0], ["Si", 0.6653, 0.8335, 0.0002], ["Si", 0.4941, 0.9954, 0.9993], ["Si", 0.6625, 0.3311, 0.9996], ["Si", 0.8294, 0.6652, 0.9996], ["Si", 0.8295, 0.1668, 0.0004], ["C", 0.1617, 0.662, 0.0131], ["C", 0.3295, 0.9983, 0.0131], ["C", 0.165, 0.1658, 0.0139], ["C", 0.3321, 0.4996, 0.0142], ["C", 0.4963, 0.8307, 0.0132], ["C", 0.4962, 0.3321, 0.0129], ["C", 0.6641, 0.6668, 0.0142], ["C", 0.8313, 0.0003, 0.0138], ["C", 0.6615, 0.1634, 0.0136], ["C", 0.8289, 0.498, 0.0136], ["C", 0.9989, 0.8344, 0.0121], ["C", 0.9973, 0.3315, 0.0138], ["Si", 0.1655, 0.6657, 0.0547], ["Si", 0.3326, 0.9997, 0.0547], ["Si", 0.1664, 0.1661, 0.0552], ["Si", 0.3333, 0.5003, 0.0554], ["Si", 0.4993, 0.833, 0.055], ["Si", 0.4995, 0.3331, 0.0548], ["Si", 0.6662, 0.6666, 0.0552], ["Si", 0.8332, 0.0001, 0.0552], ["Si", 0.6656, 0.166, 0.055], ["Si", 0.8327, 0.4996, 0.0548], ["Si", 0.0002, 0.8337, 0.0544], ["Si", 0.9994, 0.3333, 0.0551], ["C", 0.1667, 0.5, 0.0689], ["C", 0.3333, 0.8333, 0.0689], ["C", 0.1667, 1.0, 0.0689], ["C", 0.3333, 0.3333, 0.0689], ["C", 0.5, 0.6667, 0.0689], ["C", 0.5, 0.1667, 0.0689], ["C", 0.6667, 0.5, 0.0689], ["C", 0.8333, 0.8333, 0.0689], ["C", 0.6667, 1.0, 0.0689], ["C", 0.8333, 0.3333, 0.0689], ["C", 0.0, 0.6667, 0.0689], ["C", 0.0, 0.1667, 0.0689], ["Si", 0.1667, 0.5, 0.1104], ["Si", 0.3333, 0.8333, 0.1104], ["Si", 0.1667, 1.0, 0.1104], ["Si", 0.3333, 0.3333, 0.1104], ["Si", 0.5, 0.6667, 0.1104], ["Si", 0.5, 0.1667, 0.1104], ["Si", 0.6667, 0.5, 0.1104], ["Si", 0.8333, 0.8333, 0.1104], ["Si", 0.6667, 1.0, 0.1104], ["Si", 0.8333, 0.3333, 0.1104], ["Si", 0.0, 0.6667, 0.1104], ["Si", 0.0, 0.1667, 0.1104], ["C", 0.1667, 0.6667, 0.1242], ["C", 0.3333, 0.0, 0.1242], ["C", 0.1667, 0.1667, 0.1242], ["C", 0.3333, 0.5, 0.1242], ["C", 0.5, 0.8333, 0.1242], ["C", 0.5, 0.3333, 0.1242], ["C", 0.6667, 0.6667, 0.1242], ["C", 0.8333, 0.0, 0.1242], ["C", 0.6667, 0.1667, 0.1242], ["C", 0.8333, 0.5, 0.1242], ["C", 0.0, 0.8333, 0.1242], ["C", 0.0, 0.3333, 0.1242], ["Si", 0.1667, 0.6667, 0.1656], ["Si", 0.3333, 0.0, 0.1656], ["Si", 0.1667, 0.1667, 0.1656], ["Si", 0.3333, 0.5, 0.1656], ["Si", 0.5, 0.8333, 0.1656], ["Si", 0.5, 0.3333, 0.1656], ["Si", 0.6667, 0.6667, 0.1656], ["Si", 0.8333, 0.0, 0.1656], ["Si", 0.6667, 0.1667, 0.1656], ["Si", 0.8333, 0.5, 0.1656], ["Si", 0.0, 0.8333, 0.1656], ["Si", 0.0, 0.3333, 0.1656], ["C", 1.0, 0.5, 0.1793], ["C", 0.1667, 0.8333, 0.1793], ["C", 0.0, 0.0, 0.1793], ["C", 0.1667, 0.3333, 0.1793], ["C", 0.3333, 0.6667, 0.1793], ["C", 0.3333, 0.1667, 0.1793], ["C", 0.5, 0.5, 0.1793], ["C", 0.6667, 0.8333, 0.1793], ["C", 0.5, 1.0, 0.1793], ["C", 0.6667, 0.3333, 0.1793], ["C", 0.8333, 0.6667, 0.1793], ["C", 0.8333, 0.1667, 0.1793], ["Si", 1.0, 0.5, 0.2208], ["Si", 0.1667, 0.8333, 0.2208], ["Si", 0.0, 0.0, 0.2208], ["Si", 0.1667, 0.3333, 0.2208], ["Si", 0.3333, 0.6667, 0.2208], ["Si", 0.3333, 0.1667, 0.2208], ["Si", 0.5, 0.5, 0.2208], ["Si", 0.6667, 0.8333, 0.2208], ["Si", 0.5, 1.0, 0.2208], ["Si", 0.6667, 0.3333, 0.2208], ["Si", 0.8333, 0.6667, 0.2208], ["Si", 0.8333, 0.1667, 0.2208], ["C", 0.1667, 0.6667, 0.2346], ["C", 0.3333, 0.0, 0.2346], ["C", 0.1667, 0.1667, 0.2346], ["C", 0.3333, 0.5, 0.2346], ["C", 0.5, 0.8333, 0.2346], ["C", 0.5, 0.3333, 0.2346], ["C", 0.6667, 0.6667, 0.2346], ["C", 0.8333, 0.0, 0.2346], ["C", 0.6667, 0.1667, 0.2346], ["C", 0.8333, 0.5, 0.2346], ["C", 0.0, 0.8333, 0.2346], ["C", 0.0, 0.3333, 0.2346], ["H", 0.1667, 0.6667, 0.2581], ["H", 0.3333, 0.0, 0.2581], ["H", 0.1667, 0.1667, 0.2581], ["H", 0.3333, 0.5, 0.2581], ["H", 0.5, 0.8333, 0.2581], ["H", 0.5, 0.3333, 0.2581], ["H", 0.6667, 0.6667, 0.2581], ["H", 0.8333, 0.0, 0.2581], ["H", 0.6667, 0.1667, 0.2581], ["H", 0.8333, 0.5, 0.2581], ["H", 0.0, 0.8333, 0.2581], ["H", 0.0, 0.3333, 0.2581], ["Ga", 0.8059, 0.0564, 0.7818], ["Zr", 0.5192, 0.9037, 0.7234], ["O", 0.6496, 0.6367, 0.8075], ["O", 0.6143, 0.5424, 0.7442], ["O", 0.3452, 0.6687, 0.6341], ["O", 0.0002, 0.0331, 0.9631], ["O", 0.4987, 0.5148, 0.9639], ["O", 0.699, 0.961, 0.6906], ["O", 0.1832, 0.3388, 0.9654], ["O", 0.303, 0.5151, 0.8511], ["O", 0.3226, 0.166, 0.9624], ["Ga", 0.0657, 0.8836, 0.8429], ["O", 0.1249, 0.9023, 0.747], ["Zr", 0.3922, 0.1901, 0.8141], ["O", 0.0362, 0.8259, 0.8056], ["O", 0.131, 0.0676, 0.9056], ["Zr", 0.1855, 0.8048, 0.7831], ["O", 0.838, 0.1759, 0.6378], ["O", 0.852, 0.6491, 0.6936], ["O", 0.4446, 0.2582, 0.9016], ["O", 0.2312, 0.0717, 0.8461], ["O", 0.2489, 0.3453, 0.9149], ["Ga", 0.8796, 0.0539, 0.72], ["O", 0.4845, 0.0647, 0.7185], ["O", 0.8236, 0.166, 0.9641], ["Zr", 0.3178, 0.0775, 0.7351], ["O", 0.6554, 0.3154, 0.9638], ["Ga", 0.3096, 0.8037, 0.9416], ["Zr", 0.2001, 0.3397, 0.7627], ["O", 0.3482, 0.9563, 0.9131], ["Zr", 0.7532, 0.3166, 0.8261], ["Zr", 0.0036, 0.6317, 0.6643], ["Ga", 0.0366, 0.8422, 0.7118], ["O", 1.0, 0.4828, 0.6343], ["O", 0.0653, 0.3944, 0.7365], ["Zr", 0.71, 0.5263, 0.7782], ["O", 0.8746, 0.4143, 0.6833], ["O", 0.7012, 0.9412, 0.8153], ["Ga", 0.7513, 0.4456, 0.7062], ["Zr", 0.2532, 0.2451, 0.8775], ["O", 0.9945, 0.1891, 0.6893], ["O", 0.4771, 0.9815, 0.9631], ["O", 0.2298, 0.7104, 0.8155], ["O", 0.9893, 0.4367, 0.8485], ["O", 0.7222, 0.5472, 0.9073], ["O", 0.3414, 0.3574, 0.8005], ["Ga", 0.8237, 0.0098, 0.9433], ["O", 0.4573, 0.3651, 0.8519], ["O", 0.0136, 0.0119, 0.6381], ["O", 0.3279, 0.3602, 0.6833], ["O", 0.5956, 0.3434, 0.7995], ["Zr", 0.1538, 0.1611, 0.6683], ["O", 0.1552, 0.3324, 0.6379], ["Ga", 0.337, 0.5013, 0.9416], ["O", 0.1373, 0.7941, 0.6368], ["Zr", 0.3581, 0.5634, 0.6678], ["Zr", 0.4927, 0.1516, 0.9327], ["O", 0.5187, 0.0016, 0.6376], ["O", 0.0831, 0.7521, 0.8695], ["O", 0.9442, 0.42, 0.9041], ["Zr", 0.207, 0.6139, 0.7241], ["O", 0.2765, 0.6864, 0.9051], ["O", 0.7688, 0.1693, 0.8554], ["O", 0.6775, 0.2102, 0.9155], ["Ga", 0.501, 0.3465, 0.6568], ["O", 0.1703, 0.8173, 0.9629], ["O", 0.3344, 0.5129, 0.7369], ["O", 0.1165, 0.4177, 0.7934], ["O", 0.056, 0.2038, 0.8645], ["O", 0.1245, 0.7351, 0.6995], ["O", 0.5615, 0.3644, 0.6954], ["O", 0.3955, 0.7332, 0.6969], ["O", 0.8967, 0.1299, 0.9101], ["O", 0.8733, 0.5004, 0.7997], ["O", 0.4824, 0.6188, 0.9141], ["O", 0.6818, 0.8441, 0.6371], ["Ga", 0.9321, 0.2684, 0.8799], ["O", 0.49, 0.4987, 0.6363], ["Ga", 0.2779, 0.8313, 0.882], ["O", 0.3273, 0.6555, 0.9633], ["O", 0.7581, 0.4553, 0.8582], ["Ga", 0.7263, 0.7956, 0.8334], ["Ga", 0.4615, 0.4489, 0.7186], ["O", 0.6783, 0.8449, 0.9641], ["Ga", 0.1696, 0.1765, 0.9416], ["O", 0.712, 0.9753, 0.7467], ["Ga", 0.4616, 0.5151, 0.8288], ["Ga", 0.6003, 0.4087, 0.8824], ["Ga", 0.9444, 0.5466, 0.8762], ["Ga", 0.9846, 0.3374, 0.6658], ["O", 0.9733, 0.4746, 0.9635], ["O", 0.8145, 0.664, 0.9646], ["O", 0.9825, 0.1303, 0.7583], ["Zr", 0.6839, 0.6683, 0.9336], ["O", 0.1529, 0.51, 0.6815], ["O", 0.33, 0.2664, 0.7414], ["O", 0.5361, 0.1286, 0.8309], ["O", 0.8966, 0.8976, 0.7053], ["O", 0.6484, 0.3391, 0.6368], ["Zr", 0.9396, 0.4118, 0.767], ["Ga", 0.4218, 0.6707, 0.8802], ["Ga", 0.9452, 0.0067, 0.8892], ["O", 0.3493, 0.8025, 0.7505], ["O", 0.5728, 0.6781, 0.8567], ["Ga", 0.6766, 0.0106, 0.6541], ["O", 0.4495, 0.855, 0.8633], ["O", 0.0746, 0.6279, 0.7568], ["Zr", 0.7536, 0.761, 0.6735], ["O", 0.8035, 0.2224, 0.7908], ["O", 0.1886, 0.0376, 0.6968], ["O", 0.3332, 0.1885, 0.6383], ["O", 0.3336, 0.0471, 0.7815], ["O", 0.779, 0.4212, 0.7446], ["Ga", 0.1625, 0.5249, 0.8277], ["O", 0.8361, 0.6754, 0.6387], ["Ga", 0.6007, 0.0043, 0.8436], ["O", 0.9, 0.8885, 0.8547], ["O", 0.8085, 0.8649, 0.915], ["O", 0.5657, 0.6269, 0.6883], ["Ga", 0.8306, 0.3346, 0.94]]}, "structure_after_r2scan": {"lattice_angstrom": [[9.228, 5.328, 0.0], [-9.228, 5.328, 0.0], [0.0, 0.0, 45.61]], "sites_fractional": [["Si", 0.0027, 0.4974, 0.5991], ["Si", 0.1631, 0.8269, 0.6021], ["Si", 0.0035, 0.0008, 0.6021], ["Si", 0.1661, 0.3327, 0.6014], ["Si", 0.3357, 0.6672, 0.5993], ["Si", 0.3345, 0.1682, 0.6015], ["Si", 0.4985, 0.4989, 0.6001], ["Si", 0.6689, 0.8321, 0.6002], ["Si", 0.5042, 1.0, 0.6023], ["Si", 0.6654, 0.3347, 0.6018], ["Si", 0.8349, 0.6686, 0.6017], ["Si", 0.8361, 0.17, 0.6009], ["C", 0.1681, 0.6659, 0.5864], ["C", 0.3337, 0.9983, 0.5897], ["C", 0.168, 0.167, 0.5877], ["C", 0.3323, 0.498, 0.5867], ["C", 0.5034, 0.8346, 0.5868], ["C", 0.4995, 0.3329, 0.5868], ["C", 0.6674, 0.6655, 0.5875], ["C", 0.8358, 0.0014, 0.588], ["C", 0.6685, 0.1687, 0.5878], ["C", 0.8348, 0.5012, 0.5879], ["C", 0.0005, 0.8341, 0.5876], ["C", 0.0012, 0.3313, 0.5865], ["Si", 0.1668, 0.6668, 0.5454], ["Si", 0.3333, 0.9995, 0.5467], ["Si", 0.1669, 0.1667, 0.546], ["Si", 0.3327, 0.4989, 0.5455], ["Si", 0.5008, 0.834, 0.5456], ["Si", 0.4996, 0.3329, 0.5457], ["Si", 0.6669, 0.6664, 0.5457], ["Si", 0.8339, 0.0004, 0.546], ["Si", 0.6669, 0.167, 0.5461], ["Si", 0.8333, 0.5004, 0.546], ["Si", 0.0, 0.8335, 0.5461], ["Si", 0.0001, 0.3325, 0.5453], ["C", 0.1667, 0.5, 0.5319], ["C", 0.3333, 0.8333, 0.5319], ["C", 0.1667, 1.0, 0.5319], ["C", 0.3333, 0.3333, 0.5319], ["C", 0.5, 0.6667, 0.5319], ["C", 0.5, 0.1667, 0.5319], ["C", 0.6667, 0.5, 0.5319], ["C", 0.8333, 0.8333, 0.5319], ["C", 0.6667, 1.0, 0.5319], ["C", 0.8333, 0.3333, 0.5319], ["C", 0.0, 0.6667, 0.5319], ["C", 0.0, 0.1667, 0.5319], ["Si", 0.1667, 0.5, 0.4904], ["Si", 0.3333, 0.8333, 0.4904], ["Si", 0.1667, 1.0, 0.4904], ["Si", 0.3333, 0.3333, 0.4904], ["Si", 0.5, 0.6667, 0.4904], ["Si", 0.5, 0.1667, 0.4904], ["Si", 0.6667, 0.5, 0.4904], ["Si", 0.8333, 0.8333, 0.4904], ["Si", 0.6667, 1.0, 0.4904], ["Si", 0.8333, 0.3333, 0.4904], ["Si", 0.0, 0.6667, 0.4904], ["Si", 0.0, 0.1667, 0.4904], ["C", 0.1667, 0.6667, 0.4766], ["C", 0.3333, 0.0, 0.4766], ["C", 0.1667, 0.1667, 0.4766], ["C", 0.3333, 0.5, 0.4766], ["C", 0.5, 0.8333, 0.4766], ["C", 0.5, 0.3333, 0.4766], ["C", 0.6667, 0.6667, 0.4766], ["C", 0.8333, 0.0, 0.4766], ["C", 0.6667, 0.1667, 0.4766], ["C", 0.8333, 0.5, 0.4766], ["C", 0.0, 0.8333, 0.4766], ["C", 0.0, 0.3333, 0.4766], ["Si", 0.1667, 0.6667, 0.4352], ["Si", 0.3333, 0.0, 0.4352], ["Si", 0.1667, 0.1667, 0.4352], ["Si", 0.3333, 0.5, 0.4352], ["Si", 0.5, 0.8333, 0.4352], ["Si", 0.5, 0.3333, 0.4352], ["Si", 0.6667, 0.6667, 0.4352], ["Si", 0.8333, 0.0, 0.4352], ["Si", 0.6667, 0.1667, 0.4352], ["Si", 0.8333, 0.5, 0.4352], ["Si", 0.0, 0.8333, 0.4352], ["Si", 0.0, 0.3333, 0.4352], ["C", 1.0, 0.5, 0.4215], ["C", 0.1667, 0.8333, 0.4215], ["C", 0.0, 0.0, 0.4215], ["C", 0.1667, 0.3333, 0.4215], ["C", 0.3333, 0.6667, 0.4215], ["C", 0.3333, 0.1667, 0.4215], ["C", 0.5, 0.5, 0.4215], ["C", 0.6667, 0.8333, 0.4215], ["C", 0.5, 1.0, 0.4215], ["C", 0.6667, 0.3333, 0.4215], ["C", 0.8333, 0.6667, 0.4215], ["C", 0.8333, 0.1667, 0.4215], ["Si", 1.0, 0.5, 0.38], ["Si", 0.1667, 0.8333, 0.38], ["Si", 0.0, 0.0, 0.38], ["Si", 0.1667, 0.3333, 0.38], ["Si", 0.3333, 0.6667, 0.38], ["Si", 0.3333, 0.1667, 0.38], ["Si", 0.5, 0.5, 0.38], ["Si", 0.6667, 0.8333, 0.38], ["Si", 0.5, 1.0, 0.38], ["Si", 0.6667, 0.3333, 0.38], ["Si", 0.8333, 0.6667, 0.38], ["Si", 0.8333, 0.1667, 0.38], ["C", 0.1667, 0.6667, 0.3662], ["C", 0.3333, 0.0, 0.3662], ["C", 0.1667, 0.1667, 0.3662], ["C", 0.3333, 0.5, 0.3662], ["C", 0.5, 0.8333, 0.3662], ["C", 0.5, 0.3333, 0.3662], ["C", 0.6667, 0.6667, 0.3662], ["C", 0.8333, 0.0, 0.3662], ["C", 0.6667, 0.1667, 0.3662], ["C", 0.8333, 0.5, 0.3662], ["C", 0.0, 0.8333, 0.3662], ["C", 0.0, 0.3333, 0.3662], ["H", 0.1667, 0.6667, 0.3427], ["H", 0.3333, 0.0, 0.3427], ["H", 0.1667, 0.1667, 0.3427], ["H", 0.3333, 0.5, 0.3427], ["H", 0.5, 0.8333, 0.3427], ["H", 0.5, 0.3333, 0.3427], ["H", 0.6667, 0.6667, 0.3427], ["H", 0.8333, 0.0, 0.3427], ["H", 0.6667, 0.1667, 0.3427], ["H", 0.8333, 0.5, 0.3427], ["H", 0.0, 0.8333, 0.3427], ["H", 0.0, 0.3333, 0.3427], ["Si", 0.9935, 0.4961, 0.9986], ["Si", 0.1657, 0.8299, 0.9982], ["Si", 0.0001, 0.0047, 0.9996], ["Si", 0.1674, 0.3347, 0.0011], ["Si", 0.33, 0.6637, 0.0004], ["Si", 0.3312, 0.1663, 0.9999], ["Si", 0.5009, 0.503, 0.0001], ["Si", 0.6674, 0.835, 1.0], ["Si", 0.4965, 0.9968, 0.9998], ["Si", 0.6641, 0.3314, 0.0001], ["Si", 0.831, 0.6663, 0.9997], ["Si", 0.8307, 0.1681, 0.9998], ["C", 0.163, 0.6632, 0.013], ["C", 0.3312, 0.9994, 0.0132], ["C", 0.1666, 0.1671, 0.0139], ["C", 0.3334, 0.5007, 0.0142], ["C", 0.4981, 0.8315, 0.0132], ["C", 0.4981, 0.3336, 0.013], ["C", 0.6659, 0.6683, 0.0141], ["C", 0.8328, 0.002, 0.0135], ["C", 0.6637, 0.1645, 0.0137], ["C", 0.8303, 0.499, 0.0136], ["C", 0.0006, 0.8356, 0.012], ["C", 0.9987, 0.3325, 0.0134], ["Si", 0.1655, 0.6657, 0.0547], ["Si", 0.3328, 0.9998, 0.0548], ["Si", 0.1666, 0.1663, 0.0553], ["Si", 0.3335, 0.5005, 0.0554], ["Si", 0.4996, 0.8329, 0.055], ["Si", 0.4998, 0.3334, 0.0549], ["Si", 0.6664, 0.6669, 0.0552], ["Si", 0.8333, 0.0004, 0.0551], ["Si", 0.6661, 0.166, 0.0551], ["Si", 0.8328, 0.4997, 0.0549], ["Si", 0.0005, 0.8339, 0.0544], ["Si", 0.9996, 0.3332, 0.0549], ["C", 0.1667, 0.5, 0.0689], ["C", 0.3333, 0.8333, 0.0689], ["C", 0.1667, 1.0, 0.0689], ["C", 0.3333, 0.3333, 0.0689], ["C", 0.5, 0.6667, 0.0689], ["C", 0.5, 0.1667, 0.0689], ["C", 0.6667, 0.5, 0.0689], ["C", 0.8333, 0.8333, 0.0689], ["C", 0.6667, 1.0, 0.0689], ["C", 0.8333, 0.3333, 0.0689], ["C", 0.0, 0.6667, 0.0689], ["C", 0.0, 0.1667, 0.0689], ["Si", 0.1667, 0.5, 0.1104], ["Si", 0.3333, 0.8333, 0.1104], ["Si", 0.1667, 1.0, 0.1104], ["Si", 0.3333, 0.3333, 0.1104], ["Si", 0.5, 0.6667, 0.1104], ["Si", 0.5, 0.1667, 0.1104], ["Si", 0.6667, 0.5, 0.1104], ["Si", 0.8333, 0.8333, 0.1104], ["Si", 0.6667, 1.0, 0.1104], ["Si", 0.8333, 0.3333, 0.1104], ["Si", 0.0, 0.6667, 0.1104], ["Si", 0.0, 0.1667, 0.1104], ["C", 0.1667, 0.6667, 0.1242], ["C", 0.3333, 0.0, 0.1242], ["C", 0.1667, 0.1667, 0.1242], ["C", 0.3333, 0.5, 0.1242], ["C", 0.5, 0.8333, 0.1242], ["C", 0.5, 0.3333, 0.1242], ["C", 0.6667, 0.6667, 0.1242], ["C", 0.8333, 0.0, 0.1242], ["C", 0.6667, 0.1667, 0.1242], ["C", 0.8333, 0.5, 0.1242], ["C", 0.0, 0.8333, 0.1242], ["C", 0.0, 0.3333, 0.1242], ["Si", 0.1667, 0.6667, 0.1656], ["Si", 0.3333, 0.0, 0.1656], ["Si", 0.1667, 0.1667, 0.1656], ["Si", 0.3333, 0.5, 0.1656], ["Si", 0.5, 0.8333, 0.1656], ["Si", 0.5, 0.3333, 0.1656], ["Si", 0.6667, 0.6667, 0.1656], ["Si", 0.8333, 0.0, 0.1656], ["Si", 0.6667, 0.1667, 0.1656], ["Si", 0.8333, 0.5, 0.1656], ["Si", 0.0, 0.8333, 0.1656], ["Si", 0.0, 0.3333, 0.1656], ["C", 1.0, 0.5, 0.1793], ["C", 0.1667, 0.8333, 0.1793], ["C", 0.0, 0.0, 0.1793], ["C", 0.1667, 0.3333, 0.1793], ["C", 0.3333, 0.6667, 0.1793], ["C", 0.3333, 0.1667, 0.1793], ["C", 0.5, 0.5, 0.1793], ["C", 0.6667, 0.8333, 0.1793], ["C", 0.5, 1.0, 0.1793], ["C", 0.6667, 0.3333, 0.1793], ["C", 0.8333, 0.6667, 0.1793], ["C", 0.8333, 0.1667, 0.1793], ["Si", 1.0, 0.5, 0.2208], ["Si", 0.1667, 0.8333, 0.2208], ["Si", 0.0, 0.0, 0.2208], ["Si", 0.1667, 0.3333, 0.2208], ["Si", 0.3333, 0.6667, 0.2208], ["Si", 0.3333, 0.1667, 0.2208], ["Si", 0.5, 0.5, 0.2208], ["Si", 0.6667, 0.8333, 0.2208], ["Si", 0.5, 1.0, 0.2208], ["Si", 0.6667, 0.3333, 0.2208], ["Si", 0.8333, 0.6667, 0.2208], ["Si", 0.8333, 0.1667, 0.2208], ["C", 0.1667, 0.6667, 0.2346], ["C", 0.3333, 0.0, 0.2346], ["C", 0.1667, 0.1667, 0.2346], ["C", 0.3333, 0.5, 0.2346], ["C", 0.5, 0.8333, 0.2346], ["C", 0.5, 0.3333, 0.2346], ["C", 0.6667, 0.6667, 0.2346], ["C", 0.8333, 0.0, 0.2346], ["C", 0.6667, 0.1667, 0.2346], ["C", 0.8333, 0.5, 0.2346], ["C", 0.0, 0.8333, 0.2346], ["C", 0.0, 0.3333, 0.2346], ["H", 0.1667, 0.6667, 0.2581], ["H", 0.3333, 0.0, 0.2581], ["H", 0.1667, 0.1667, 0.2581], ["H", 0.3333, 0.5, 0.2581], ["H", 0.5, 0.8333, 0.2581], ["H", 0.5, 0.3333, 0.2581], ["H", 0.6667, 0.6667, 0.2581], ["H", 0.8333, 0.0, 0.2581], ["H", 0.6667, 0.1667, 0.2581], ["H", 0.8333, 0.5, 0.2581], ["H", 0.0, 0.8333, 0.2581], ["H", 0.0, 0.3333, 0.2581], ["Ga", 0.8247, 0.0594, 0.7819], ["Zr", 0.5337, 0.8999, 0.723], ["O", 0.6689, 0.6332, 0.8088], ["O", 0.6234, 0.5386, 0.7447], ["O", 0.3455, 0.6663, 0.6345], ["O", 0.0044, 0.0379, 0.9633], ["O", 0.5023, 0.517, 0.9639], ["O", 0.7087, 0.9489, 0.6898], ["O", 0.1881, 0.3408, 0.9652], ["O", 0.3169, 0.5049, 0.8527], ["O", 0.3272, 0.1679, 0.9628], ["Ga", 0.0802, 0.8859, 0.8427], ["O", 0.149, 0.9046, 0.7468], ["Zr", 0.4062, 0.1889, 0.8145], ["O", 0.06, 0.8285, 0.8055], ["O", 0.14, 0.0728, 0.9064], ["Zr", 0.209, 0.8065, 0.7833], ["O", 0.8409, 0.1733, 0.6382], ["O", 0.8453, 0.6388, 0.6929], ["O", 0.4372, 0.2473, 0.9032], ["O", 0.2458, 0.0709, 0.8468], ["O", 0.2586, 0.3524, 0.9144], ["Ga", 0.8971, 0.0536, 0.7204], ["O", 0.5018, 0.0623, 0.7182], ["O", 0.823, 0.1675, 0.963], ["Zr", 0.34, 0.0821, 0.7352], ["O", 0.656, 0.3116, 0.9642], ["Ga", 0.3096, 0.8008, 0.9415], ["Zr", 0.2141, 0.338, 0.7632], ["O", 0.3596, 0.9561, 0.9136], ["Zr", 0.7662, 0.3177, 0.8265], ["Zr", 0.9966, 0.6297, 0.6631], ["Ga", 0.0592, 0.8509, 0.7117], ["O", 0.0051, 0.4835, 0.6348], ["O", 0.0767, 0.3913, 0.7373], ["Zr", 0.723, 0.5242, 0.7783], ["O", 0.8845, 0.4124, 0.6838], ["O", 0.7196, 0.9422, 0.8151], ["Ga", 0.7584, 0.4408, 0.7064], ["Zr", 0.2708, 0.253, 0.8776], ["O", 0.0029, 0.1859, 0.6896], ["O", 0.4823, 0.9852, 0.9635], ["O", 0.2516, 0.7087, 0.8156], ["O", 0.011, 0.4377, 0.8488], ["O", 0.7151, 0.5403, 0.9083], ["O", 0.3571, 0.3548, 0.8019], ["Ga", 0.8295, 0.0101, 0.9431], ["O", 0.4768, 0.3563, 0.8532], ["O", 0.0167, 0.0097, 0.6383], ["O", 0.3378, 0.3561, 0.6829], ["O", 0.61, 0.3417, 0.7998], ["Zr", 0.1607, 0.1575, 0.6677], ["O", 0.1571, 0.3292, 0.6381], ["Ga", 0.3435, 0.5056, 0.9416], ["O", 0.1365, 0.7939, 0.6371], ["Zr", 0.3653, 0.5605, 0.6671], ["Zr", 0.489, 0.1506, 0.9352], ["O", 0.5231, 0.9997, 0.638], ["O", 0.0986, 0.7537, 0.869], ["O", 0.959, 0.4192, 0.9043], ["Zr", 0.2177, 0.6111, 0.7235], ["O", 0.2795, 0.6854, 0.904], ["O", 0.7826, 0.1705, 0.8555], ["O", 0.677, 0.2501, 0.9121], ["Ga", 0.504, 0.3441, 0.6573], ["O", 0.1748, 0.8206, 0.9628], ["O", 0.3455, 0.5112, 0.7371], ["O", 0.1331, 0.4173, 0.7937], ["O", 0.066, 0.1977, 0.8645], ["O", 0.1212, 0.7253, 0.6989], ["O", 0.5671, 0.3561, 0.6961], ["O", 0.4027, 0.7316, 0.6965], ["O", 0.8978, 0.1282, 0.9095], ["O", 0.8871, 0.5012, 0.8004], ["O", 0.4905, 0.6311, 0.9152], ["O", 0.6815, 0.8379, 0.637], ["Ga", 0.949, 0.2697, 0.8794], ["O", 0.4927, 0.4963, 0.6364], ["Ga", 0.2942, 0.8373, 0.8814], ["O", 0.3286, 0.6566, 0.9633], ["O", 0.7779, 0.4522, 0.86], ["Ga", 0.7409, 0.7942, 0.8337], ["Ga", 0.4723, 0.4483, 0.7186], ["O", 0.6827, 0.8471, 0.9639], ["Ga", 0.1752, 0.1815, 0.9416], ["O", 0.7311, 0.9825, 0.7463], ["Ga", 0.4834, 0.5094, 0.8312], ["Ga", 0.6237, 0.3754, 0.8875], ["Ga", 0.9691, 0.5487, 0.8757], ["Ga", 0.9932, 0.3365, 0.6656], ["O", 0.9751, 0.4785, 0.9634], ["O", 0.8189, 0.6655, 0.9647], ["O", 0.002, 0.1278, 0.7591], ["Zr", 0.6903, 0.6699, 0.9334], ["O", 0.1641, 0.4991, 0.6828], ["O", 0.3465, 0.2676, 0.7425], ["O", 0.5515, 0.1275, 0.8309], ["O", 0.9116, 0.8946, 0.706], ["O", 0.6519, 0.3402, 0.6371], ["Zr", 0.9558, 0.4149, 0.7676], ["Ga", 0.432, 0.6706, 0.8803], ["Ga", 0.9568, 0.0087, 0.8893], ["O", 0.3671, 0.8003, 0.7505], ["O", 0.5841, 0.6817, 0.8565], ["Ga", 0.6805, 0.0049, 0.6537], ["O", 0.4659, 0.8584, 0.8638], ["O", 0.093, 0.629, 0.7573], ["Zr", 0.7581, 0.7605, 0.6739], ["O", 0.8226, 0.2248, 0.7915], ["O", 0.2057, 0.0424, 0.697], ["O", 0.336, 0.1863, 0.6382], ["O", 0.3554, 0.0474, 0.7813], ["O", 0.794, 0.4218, 0.7449], ["Ga", 0.1843, 0.523, 0.8279], ["O", 0.8372, 0.6751, 0.6384], ["Ga", 0.6172, 0.0043, 0.8432], ["O", 0.9139, 0.8879, 0.8547], ["O", 0.8195, 0.8665, 0.9149], ["O", 0.5706, 0.6226, 0.689], ["Ga", 0.8363, 0.3417, 0.9393]]}, "definitions": "The barrier for holes is the channel's valence edge less the insulator's, and that for electrons is the insulator's conduction edge less the channel's. By our own rule, the glass's valence edge passes over one filled level for every 20 anions, which in oxides usually puts it 0.2 to 0.7 eV under the highest, and with nitrogen can put it further. Its conduction edge passes over up to as many empty levels that are spread over fewer than ten atoms.", "run_times": ["r²SCAN and HSE06 on the channel's crystal (8 atoms): 8 s on 16 vCPUs (Intel Xeon).", "melt, quench and vibrations of the glass with PET-MAD, 6 runs (108 atoms): 845 to 2,530 s each on 4 vCPUs (AMD EPYC, Intel Xeon).", "r²SCAN relaxation of the glass in the DFT code, 6 runs (108 atoms): 100 to 278 s each on 16 vCPUs (AMD EPYC, Intel Xeon).", "levels of the glass in the DFT code, once with HSE06 and twice with dielectric-dependent PBE0, 6 runs (108 atoms): 224 to 487 s each on 16 vCPUs (AMD EPYC, Intel Xeon).", "melt and quench of the insulator on the channel with PET-MAD, 10 runs (288 atoms): 808 to 1,857 s each on 16 vCPUs (AMD EPYC, Intel Xeon).", "r²SCAN relaxation of the stack in the DFT code, 10 runs (384 atoms): 183 to 539 s each on 16 vCPUs (AMD EPYC, Intel Xeon)."]}